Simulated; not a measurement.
{"formula": "Na2Sc(CO3)(PO4)", "space_group": "P2_1/m", "property": "Bader charges", "method": {"name": "r²SCAN, with Bader's analysis of the density", "program": "our DFT code", "known_error": "In our tests on over 100 crystals, our DFT code's and VASP's mean charges of an element differed by 0.01 e in the median, and by about 0.3 e at most, in perchlorates, where our DFT code's match a calculation with all the electrons."}, "notes": ["Sites are numbered by element in the order of the structure's list, and are given only where an element's atoms differ by 0.05 e or more.", "A Bader charge is not an oxidation state: in a salt it's usually smaller, and in an alloy it also counts how the atoms share the space.", "Our own script averages the atoms' charges, and gives any maximum of the density on a bond between two like atoms of a non-metal or metalloid to those atoms.", "The remaining notes are on the crystal's structure and ground state.", "The gap in r²SCAN is typically 20 to 30% too narrow, by our tests."], "structure": {"cell": {"a": 5.217, "b": 6.675, "c": 9.025, "beta": 90.19}, "sites": [["Na", "4f", 0.2407, 0.0033, 0.2798], ["Sc", "2e", 0.2108, 0.25, 0.8612], ["C", "2e", 0.2691, 0.25, 0.5795], ["P", "2e", 0.7095, 0.25, 0.0751], ["O", "2e", 0.0434, 0.25, 0.6402], ["O", "2e", 0.306, 0.25, 0.4432], ["O", "2e", 0.4123, 0.25, 0.0629], ["O", "2e", 0.4582, 0.25, 0.6762], ["O", "2e", 0.8207, 0.25, 0.916], ["O", "4f", 0.1998, 0.5617, 0.8435]], "relaxed_in": "r²SCAN", "starting_structure": "a calculated one from the Materials Project"}, "values": {"mean_charges_e": {"Na": 0.9, "Sc": 2.16, "C": 2.37, "P": 3.88, "O": -1.46}, "charges_of_unlike_sites_e": {"O1": -1.31, "O2": -1.35, "O3": -1.56, "O4": -1.31, "O5": -1.56, "O6": -1.56}, "mean_basin_volumes_Å3": {"Na": 8.8, "Sc": 8.6, "C": 3.4, "P": 2.8, "O": 17.0}}, "ground_state": {"method": "r²SCAN", "program": "our DFT code", "energy_above_hull_meV_per_atom": 20, "magnetic_order": "none"}, "notes_on_the_results": {"notes": ["The basins leave out 4% of the cell, where the density is under 0.001 electrons per bohr³."]}, "run_times": {"this_property": ["Our DFT code, r²SCAN single point with Bader charges (24 atoms, 120 k-points): 23 s on 16 vCPUs (Intel Xeon)."]}}